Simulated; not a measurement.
{"formula": "Pt6InBi", "space_group": "P4/mmm", "property": "relaxed structure and formation energy", "method": {"name": "r²SCAN", "program": "dft", "known_error": "On alloys and other crystals with few anions or none in our tests, it missed measured formation enthalpies by 0.05 eV per atom and volumes by 1.5% on average. Its competing phases and elements may have used any of our builds. Put on one zero, their energies agreed within 0.13 meV per atom in nine of ten, but about one magnetic run in fifty ended in another state."}, "notes": ["A learned potential took the relaxation's first steps, and DFT finished it. No distortion of lower symmetry was looked for, except any that an order of spins or orbitals brings, so the crystal may be unstable against one.", "The values with spin–orbit coupling rest on a further run, with no atom moved. All the others leave it out. In our tests on four compounds of Pb, formation energies lay 0.12 eV per atom below measured enthalpies on average without the coupling, and 0.03 below with it.", "The hull is built from a list of measured and predicted phases of these elements, in the same method. Most of those were relaxed by a learned potential and then loosely by DFT, which in a few left the potential's cell as it was.", "In our tests the cohesive energies of 22 transition metals missed by 0.4 eV per atom on average, and a compound carries its elements' errors in proportion.", "Without spin–orbit coupling, which lowers free atoms of Tl, Pb, Bi and Po, the cohesive energy is too high.", "The states at the Fermi level are averaged over about 0.1 eV.", "A label such as Pt1 counts that element's sites, in the structure's order.", "The formation energy is relative to fcc Pt, tetragonal In and rhombohedral Bi.", "Our list of phases has no other structure of this formula, so none was compared."], "structure": {"cell": {"a": 4.065, "c": 8.162}, "sites": [["Pt", "1a", 0, 0, 0], ["Pt", "1b", 0, 0, 0.5], ["Pt", "4i", 0, 0.5, 0.2415], ["In", "1c", 0.5, 0.5, 0], ["Bi", "1d", 0.5, 0.5, 0.5]], "relaxed_in": "r²SCAN", "before_relaxation": {"source": "a calculated one from the Alexandria database", "space_group": "P4/mmm", "cell": {"a": 4.108, "c": 8.201}, "sites": [["Pt", "1a", 0, 0, 0], ["Pt", "1b", 0, 0, 0.5], ["Pt", "4i", 0, 0.5, 0.2414], ["In", "1c", 0.5, 0.5, 0], ["Bi", "1d", 0.5, 0.5, 0.5]]}}, "values": {"formation_energy_eV_per_atom": -0.242, "energy_above_hull_meV_per_atom": 44, "cohesive_energy_eV_per_atom": 5.09, "band_gap_eV": 0.0, "states_at_fermi_level_per_eV_per_atom": 0.37, "unenhanced_sommerfeld_coefficient_mJ_per_K2_per_mol_of_atoms": 0.87, "density_g_per_cm3": 18.4, "volume_Å3_per_atom": 16.86, "magnetic_order": "none", "formation_energy_with_spin_orbit_eV_per_atom": -0.169, "band_gap_with_spin_orbit_eV": 0.0, "states_at_fermi_level_with_spin_orbit_per_eV_per_atom": 0.42, "dimensions_of_bonding": 3, "is_polar": false, "nearest_neighbours_Å": {"Pt–In": 2.83, "Pt–Pt": 2.83, "Pt–Bi": 2.87}, "neighbours": {"Pt1": "8 Pt at 2.83 Å and 4 In at 2.87 Å [cuboctahedron]", "Pt2": "4 Bi at 2.87 Å and 8 Pt at 2.93 Å [cuboctahedron]", "Pt3": "8 Pt (2 at 2.83, 4 at 2.87 and 2 at 2.93 Å), 2 In at 2.83 Å and 2 Bi at 2.93 Å [cuboctahedron]", "In": "12 Pt (8 at 2.83 and 4 at 2.87 Å) [cuboctahedron]", "Bi": "12 Pt (4 at 2.87 and 8 at 2.93 Å) [cuboctahedron]"}, "lowest_mixture_of_other_formulas": [{"formula": "Pt3In", "space_group": "Pm-3m", "share_of_atoms": 0.5, "formation_energy_eV_per_atom": -0.433, "structure_is_from": "the Materials Project"}, {"formula": "PtBi", "space_group": "P6_3/mmc", "share_of_atoms": 0.25, "formation_energy_eV_per_atom": -0.277, "structure_is_from": "the Materials Project"}, {"formula": "Pt", "share_of_atoms": 0.25}], "energy_above_that_mixture_meV_per_atom": 44}, "notes_on_the_results": {"notes": ["No lower state came from starting with parallel spins."]}, "run_times": {"relaxation_and_ground_state": ["The learned potential PET-MAD, first guess at the structure, which DFT may not use (8 atoms): 15 s on 4 vCPUs (AMD EPYC).", "r²SCAN single point, 5 runs (8 atoms): from 8 s (216 k-points, light settings) to 16 s (648 k-points) on 4 vCPUs (AMD EPYC), summing to 57 s.", "r²SCAN relaxation (8 atoms, 294 k-points, 5 steps): 18 s on 4 vCPUs (AMD EPYC).", "r²SCAN single point with band energies (8 atoms, 384 k-points, bands at 160 k-points): 20 s on 4 vCPUs (AMD EPYC).", "r²SCAN single point with density of states (8 atoms, 128 k-points, 1,024-point k-mesh for the density of states): 18 s on 4 vCPUs (AMD EPYC).", "r²SCAN+SOC single point with density of states (8 atoms, 128 k-points, 1,024-point k-mesh for the density of states): 18 s on 16 vCPUs (AMD EPYC).", "Together these used 13 vCPU-minutes."]}}